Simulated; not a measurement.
{"formula": "Tl2SiF6", "space_group": "Fm-3m", "property": "Bader charges", "method": {"name": "r²SCAN, with Bader's analysis of the density", "program": "our DFT code", "known_error": "In our tests on over 100 crystals, our DFT code's and VASP's mean charges of an element differed by 0.01 e in the median, and by about 0.3 e at most, in perchlorates, where our DFT code's match a calculation with all the electrons."}, "notes": ["A Bader charge is not an oxidation state: in a salt it's usually smaller, and in an alloy it also counts how the atoms share the space.", "Our own script averages the atoms' charges, and gives any maximum of the density on a bond between two like atoms of a non-metal or metalloid to those atoms.", "The values leave out spin–orbit coupling.", "The remaining notes are on the crystal's structure and ground state.", "Without spin–orbit coupling, the gap in r²SCAN of a halide of Tl or Pb is typically about 10% too narrow.", "With spin–orbit coupling a gap in r²SCAN is usually too narrow, so it needn't be nearer the real one than the gap without."], "structure": {"cell": {"a": 8.442}, "sites": [["Tl", "8c", 0.25, 0.25, 0.25], ["Si", "4a", 0, 0, 0], ["F", "24e", 0.2013, 0, 0]], "relaxed_in": "r²SCAN", "starting_structure": "a calculated one from the Materials Project"}, "values": {"mean_charges_e": {"Tl": 0.92, "Si": 3.41, "F": -0.87}, "mean_basin_volumes_Å3": {"Tl": 28.4, "Si": 2.3, "F": 14.4}}, "ground_state": {"method": "r²SCAN", "program": "our DFT code", "energy_above_hull_meV_per_atom": 0, "magnetic_order": "none"}, "notes_on_the_results": {"notes": ["The basins leave out 3% of the cell, where the density is under 0.001 electrons per bohr³."]}, "run_times": {"this_property": ["Our DFT code, r²SCAN single point with Bader charges (9 atoms, 7×7×7 k-mesh): 9 s on 4 vCPUs (AMD EPYC)."]}}